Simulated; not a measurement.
{"series": "The ions of Ti(OMe)X, in the gas", "what_changes": "the ligand X", "about": "These values are gathered from the members' own records, and the series may have further members that aren't given here. A pair of members is compared in the methods that have both. The methods disagree on it if two put it in opposite orders, each by more than any stated margin, and it's otherwise too close to tell if one is within that margin. Signs are counted likewise. A percentage is null where the mean size is within the margin. Agreement between methods doesn't show that they're right.", "quantities": [{"quantity": "the vertical ionisation energy, in eV", "methods_and_checks": ["Single points in PySCF, in a triple-zeta basis with diffuse functions (quadruple zeta for CCSD(T)), on ωB97X-D3(BJ) structures, with a shared spin–orbit shift and, unless the value is vertical, zero-point energy. A member may never have been made. The check that follows covers only the members that are marked as within it. On 24 measured vertical ionisation energies of transition metals' compounds (d⁰ and d¹⁰ halides and oxides, metallocenes and two carbonyls), ωB97M-V is off by a mean of 0.22 eV (2.3%), which passes the limit of 5% that was set beforehand, as do its trends."], "members": [{"member": "TiCp(OMe) (X = Cp)", "ωB97M-V": 6.06, "PBE0-D3(BJ)": 6.05, "r²SCAN-D4": 6.07, "B2GP-PLYP-D3(BJ)": 6.0, "CCSD(T)": 6.09}, {"member": "Ti(C5Me5)(OMe) (X = C5Me5, pentamethylcyclopentadienyl)", "ωB97M-V": 5.56, "PBE0-D3(BJ)": 5.53, "r²SCAN-D4": 5.57, "B2GP-PLYP-D3(BJ)": 5.5}, {"member": "TiCl(OMe) (X = Cl)", "ωB97M-V": 7.4, "PBE0-D3(BJ)": 7.4, "r²SCAN-D4": 7.34, "B2GP-PLYP-D3(BJ)": 7.36, "CCSD(T)": 7.41}, {"member": "Ti(OMe)2 (X = OMe, methoxo)", "ωB97M-V": 6.52, "PBE0-D3(BJ)": 6.55, "r²SCAN-D4": 6.54, "B2GP-PLYP-D3(BJ)": 6.5, "CCSD(T)": 6.58}], "agreement": {"margin": 0.05, "all methods": {"on_each_member's_sign": {"agree": 4, "disagree": 0}, "on_each_pair's_order": {"agree": 6, "disagree": 0}}, "PBE0-D3(BJ) against ωB97M-V": {"on_each_member's_sign": {"agree": 4, "disagree": 0}, "on_each_pair's_order": {"agree": 6, "disagree": 0}, "mean_difference": -0.0025, "mean_absolute_difference_as_percent_of_the_mean_size": 0.3, "mean_absolute_difference_in_changes_between_members_as_percent_of_their_mean_size": 3.2}, "r²SCAN-D4 against ωB97M-V": {"on_each_member's_sign": {"agree": 4, "disagree": 0}, "on_each_pair's_order": {"agree": 6, "disagree": 0}, "mean_difference": -0.005, "mean_absolute_difference_as_percent_of_the_mean_size": 0.4, "mean_absolute_difference_in_changes_between_members_as_percent_of_their_mean_size": 4.0}, "B2GP-PLYP-D3(BJ) against ωB97M-V": {"on_each_member's_sign": {"agree": 4, "disagree": 0}, "on_each_pair's_order": {"agree": 6, "disagree": 0}, "mean_difference": -0.045, "mean_absolute_difference_as_percent_of_the_mean_size": 0.7, "mean_absolute_difference_in_changes_between_members_as_percent_of_their_mean_size": 2.3}, "CCSD(T) against ωB97M-V": {"on_each_member's_sign": {"agree": 3, "disagree": 0}, "on_each_pair's_order": {"agree": 3, "disagree": 0}, "mean_difference": 0.0333, "mean_absolute_difference_as_percent_of_the_mean_size": 0.5, "mean_absolute_difference_in_changes_between_members_as_percent_of_their_mean_size": 3.7}}}, {"quantity": "the adiabatic ionisation energy, in eV", "methods_and_checks": ["Single points in PySCF, in a triple-zeta basis with diffuse functions (quadruple zeta for CCSD(T)), on ωB97X-D3(BJ) structures, with a shared spin–orbit shift and, unless the value is vertical, zero-point energy. A member may never have been made. Each ion has the lowest form that any start reached. Other isomers weren't searched for, and may lie lower. The check that follows covers only the members that are marked as within it. On 23 measured adiabatic ionisation energies of transition metals' compounds (small oxides, carbonyls, Cp compounds and three monofluorides), ωB97M-V is off by a mean of 0.22 eV (2.9%), which passes the limit of 5% that was set beforehand, as do its trends."], "members": [{"member": "TiCp(OMe) (X = Cp)", "ωB97M-V": 5.95, "PBE0-D3(BJ)": 5.94, "r²SCAN-D4": 5.97, "B2GP-PLYP-D3(BJ)": 5.9, "CCSD(T)": 5.96}, {"member": "Ti(C5Me5)(OMe) (X = C5Me5, pentamethylcyclopentadienyl)", "ωB97M-V": 5.48, "PBE0-D3(BJ)": 5.44, "r²SCAN-D4": 5.48, "B2GP-PLYP-D3(BJ)": 5.42}, {"member": "TiCl(OMe) (X = Cl)", "ωB97M-V": 7.15, "PBE0-D3(BJ)": 7.13, "r²SCAN-D4": 7.06, "B2GP-PLYP-D3(BJ)": 7.12, "CCSD(T)": 7.17}, {"member": "Ti(OMe)2 (X = OMe, methoxo)", "ωB97M-V": 6.35, "PBE0-D3(BJ)": 6.38, "r²SCAN-D4": 6.33, "B2GP-PLYP-D3(BJ)": 6.34, "CCSD(T)": 6.37}], "agreement": {"margin": 0.05, "all methods": {"on_each_member's_sign": {"agree": 4, "disagree": 0}, "on_each_pair's_order": {"agree": 6, "disagree": 0}}, "PBE0-D3(BJ) against ωB97M-V": {"on_each_member's_sign": {"agree": 4, "disagree": 0}, "on_each_pair's_order": {"agree": 6, "disagree": 0}, "mean_difference": -0.01, "mean_absolute_difference_as_percent_of_the_mean_size": 0.4, "mean_absolute_difference_in_changes_between_members_as_percent_of_their_mean_size": 4.1}, "r²SCAN-D4 against ωB97M-V": {"on_each_member's_sign": {"agree": 4, "disagree": 0}, "on_each_pair's_order": {"agree": 6, "disagree": 0}, "mean_difference": -0.0225, "mean_absolute_difference_as_percent_of_the_mean_size": 0.5, "mean_absolute_difference_in_changes_between_members_as_percent_of_their_mean_size": 6.5}, "B2GP-PLYP-D3(BJ) against ωB97M-V": {"on_each_member's_sign": {"agree": 4, "disagree": 0}, "on_each_pair's_order": {"agree": 6, "disagree": 0}, "mean_difference": -0.0375, "mean_absolute_difference_as_percent_of_the_mean_size": 0.6, "mean_absolute_difference_in_changes_between_members_as_percent_of_their_mean_size": 3.1}, "CCSD(T) against ωB97M-V": {"on_each_member's_sign": {"agree": 3, "disagree": 0}, "on_each_pair's_order": {"agree": 3, "disagree": 0}, "mean_difference": 0.0167, "mean_absolute_difference_as_percent_of_the_mean_size": 0.3, "mean_absolute_difference_in_changes_between_members_as_percent_of_their_mean_size": 0.8}}}, {"quantity": "the adiabatic electron affinity, in eV", "methods_and_checks": ["Single points in PySCF, in a triple-zeta basis with diffuse functions (quadruple zeta for CCSD(T)), on ωB97X-D3(BJ) structures, with a shared spin–orbit shift and, unless the value is vertical, zero-point energy. A member may never have been made. Each ion has the lowest form that any start reached. Other isomers weren't searched for, and may lie lower. The check that follows covers only the members that are marked as within it. On 36 measured adiabatic electron affinities of transition metals' compounds (mostly oxides and carbonyls, with only two halides), ωB97M-V is off by a mean of 0.20 eV (9.8%), which passes the limit of 12% that was set beforehand, as do its trends."], "members": [{"member": "TiCp(OMe) (X = Cp)", "note": "The lowest form found of TiCp(OMe)⁻ doesn't hold its electron in ωB97M-V."}, {"member": "Ti(C5Me5)(OMe) (X = C5Me5, pentamethylcyclopentadienyl)", "note": "The methods disagree on the spin of Ti(C5Me5)(OMe)⁻: the quartet is lower in PBE0-D3(BJ) and r²SCAN-D4, by up to 0.07 eV. The relaxed Ti(C5Me5)(OMe)⁻ is taken as the doublet in every method. Ti(C5Me5)(OMe)⁻ holds its electron so weakly that more diffuse functions might bind it markedly more. Its own record has more doubts.", "ωB97M-V": 0.13, "PBE0-D3(BJ)": 0.07, "r²SCAN-D4": 0.13, "B2GP-PLYP-D3(BJ)": -0.08}, {"member": "TiCl(OMe) (X = Cl)", "note": "In the reference determinant of B2GP-PLYP-D3(BJ), TiCl(OMe)⁻ is a mixture of spins (⟨S²⟩ is 0.99, against 0.75 for a pure doublet), which makes B2GP-PLYP-D3(BJ) less sure.", "ωB97M-V": 0.95, "PBE0-D3(BJ)": 0.7, "r²SCAN-D4": 0.69, "B2GP-PLYP-D3(BJ)": 0.75, "CCSD(T)": 0.92}, {"member": "Ti(OMe)2 (X = OMe, methoxo)", "note": "In the reference determinant of B2GP-PLYP-D3(BJ), Ti(OMe)2⁻ is a mixture of spins (⟨S²⟩ is 1.08, against 0.75 for a pure doublet), which makes B2GP-PLYP-D3(BJ) less sure.", "ωB97M-V": 0.58, "PBE0-D3(BJ)": 0.39, "r²SCAN-D4": 0.34, "B2GP-PLYP-D3(BJ)": 0.39, "CCSD(T)": 0.57}], "agreement": {"margin": 0.05, "all methods": {"on_each_member's_sign": {"agree": 2, "disagree": 1}, "on_each_pair's_order": {"agree": 3, "disagree": 0}}, "PBE0-D3(BJ) against ωB97M-V": {"on_each_member's_sign": {"agree": 3, "disagree": 0}, "on_each_pair's_order": {"agree": 3, "disagree": 0}, "mean_difference": -0.167, "mean_absolute_difference_as_percent_of_the_mean_size": 30.1, "mean_absolute_difference_in_changes_between_members_as_percent_of_their_mean_size": 23.2}, "r²SCAN-D4 against ωB97M-V": {"on_each_member's_sign": {"agree": 3, "disagree": 0}, "on_each_pair's_order": {"agree": 3, "disagree": 0}, "mean_difference": -0.167, "mean_absolute_difference_as_percent_of_the_mean_size": 30.1, "mean_absolute_difference_in_changes_between_members_as_percent_of_their_mean_size": 31.7}, "B2GP-PLYP-D3(BJ) against ωB97M-V": {"on_each_member's_sign": {"agree": 2, "disagree": 1}, "on_each_pair's_order": {"agree": 3, "disagree": 0}, "mean_difference": -0.2, "mean_absolute_difference_as_percent_of_the_mean_size": 36.1, "mean_absolute_difference_in_changes_between_members_as_percent_of_their_mean_size": 2.4}, "CCSD(T) against ωB97M-V": {"on_each_member's_sign": {"agree": 2, "disagree": 0}, "on_each_pair's_order": {"agree": 1, "disagree": 0}, "mean_difference": -0.02, "mean_absolute_difference_as_percent_of_the_mean_size": 2.6, "mean_absolute_difference_in_changes_between_members_as_percent_of_their_mean_size": 5.4}}}, {"quantity": "the peak of the total cross section for ionisation by electrons, in Å²", "methods_and_checks": ["The binary-encounter-Bethe (BEB) model, on PySCF's Hartree–Fock orbitals with its threshold moved to DFT's ionisation energy, or on G₀W₀'s levels from ωB97X-D3(BJ). Both have core potentials beyond Ne. On 1 measured peak cross section of a transition metal's compound, BEB on Hartree–Fock's levels is off by 0.30 Å² (2.0%), but that is too few to judge."], "members": [{"member": "TiCp(OMe) (X = Cp)", "BEB on Hartree–Fock's levels": 19.0, "BEB on G₀W₀'s levels": 21.7}, {"member": "Ti(C5Me5)(OMe) (X = C5Me5, pentamethylcyclopentadienyl)", "BEB on Hartree–Fock's levels": 32.0, "BEB on G₀W₀'s levels": 37.0}, {"member": "TiCl(OMe) (X = Cl)", "BEB on Hartree–Fock's levels": 11.1, "BEB on G₀W₀'s levels": 12.5}, {"member": "Ti(OMe)2 (X = OMe, methoxo)", "BEB on Hartree–Fock's levels": 12.5, "BEB on G₀W₀'s levels": 14.5}], "agreement": {"BEB on G₀W₀'s levels against BEB on Hartree–Fock's levels": {"on_each_member's_sign": {"agree": 4, "disagree": 0}, "on_each_pair's_order": {"agree": 6, "disagree": 0}, "mean_difference": 2.77, "mean_absolute_difference_as_percent_of_the_mean_size": 14.9, "mean_absolute_difference_in_changes_between_members_as_percent_of_their_mean_size": 16.6}}}, {"quantity": "the mean static electronic polarisability, in Å³", "methods_and_checks": ["ωB97M-V without its VV10 term, in PySCF, with all electrons in x2c-TZVPPall and diffuse functions. The polarisability is the electronic part alone, from the dipole in small static fields. The check that follows covers only the members that are marked as within it. On 16 measured polarisabilities (of hydrides, halides, three metallocenes and OsO4), ωB97M-V is off by a mean of 0.31 Å³ (3.6%), which passes the limit of 6% that was set beforehand, as do its trends."], "members": [{"member": "TiCp(OMe) (X = Cp)", "ωB97M-V": 16.1}, {"member": "Ti(C5Me5)(OMe) (X = C5Me5, pentamethylcyclopentadienyl)", "ωB97M-V": 25.7}, {"member": "TiCl(OMe) (X = Cl)", "ωB97M-V": 11.2}, {"member": "Ti(OMe)2 (X = OMe, methoxo)", "ωB97M-V": 13.1}]}]}